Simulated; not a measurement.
{"formula": "Ba3Cu3Sc3InO12", "space_group": "I222", "property": "Bader charges", "method": {"name": "r²SCAN+U (U = 3 eV on Cu), with Bader's analysis of the density", "program": "our DFT code", "known_error": "In our tests on over 100 crystals, our DFT code's and VASP's mean charges of an element differed by 0.01 e in the median, and by about 0.3 e at most, in perchlorates, where our DFT code's match a calculation with all the electrons."}, "notes": ["Sites are numbered by element in the order of the structure's list, and are given only where an element's atoms differ by 0.05 e or more.", "A Bader charge is not an oxidation state: in a salt it's usually smaller, and in an alloy it also counts how the atoms share the space.", "Our own script averages the atoms' charges, and gives any maximum of the density on a bond between two like atoms of a non-metal or metalloid to those atoms.", "The remaining notes are on the crystal's structure and ground state.", "In our tests on ten oxides and oxychlorides of divalent Cu, the gap in r²SCAN with a U missed measured ones by 0.4 eV on average, and was from 1.0 too narrow to 0.4 too wide.", "r²SCAN+U can choose the wrong magnetic order, or give one to a crystal that really has none."], "caution": "The crystal's structure or ground state is in some doubt; see the notes after the results.", "values": {"mean_charges_e": {"Ba": 1.57, "Cu": 1.02, "Sc": 2.08, "In": 1.94, "O": -1.33}, "charges_of_unlike_sites_e": {"O1": -1.41, "O2": -1.39, "O3": -1.26, "O4": -1.25, "O5": -1.32, "O6": -1.34}, "mean_basin_volumes_Å3": {"Ba": 23.4, "Cu": 10.7, "Sc": 8.2, "In": 11.1, "O": 13.7}}, "structure": {"cell": {"a": 8.42, "b": 11.94, "c": 12.009}, "sites": [["Ba", "4e", 0.2517, 0, 0], ["Ba", "8k", 0.2493, 0.223, 0.2786], ["Cu", "2c", 0, 0, 0.5], ["Cu", "2d", 0, 0.5, 0], ["Cu", "8k", 0.2481, 0.106, 0.6033], ["Sc", "4g", 0, 0.2403, 0], ["Sc", "4h", 0.5, 0.2431, 0], ["Sc", "4i", 0, 0, 0.2415], ["In", "4j", 0, 0.5, 0.2577], ["O", "8k", 0.0008, 0.1274, 0.1275], ["O", "8k", 0.0019, 0.3686, 0.3745], ["O", "8k", 0.0181, 0.1154, 0.6151], ["O", "8k", 0.0214, 0.3841, 0.1138], ["O", "8k", 0.2461, 0.0031, 0.7334], ["O", "8k", 0.2493, 0.264, 0.0009]], "relaxed_in": "r²SCAN+U (U = 3 eV on Cu)", "starting_structure": "a calculated one from the Materials Project"}, "ground_state": {"method": "r²SCAN+U", "program": "our DFT code", "energy_above_hull_meV_per_atom": 0, "magnetic_order": "ferromagnetic", "kind_of_order_is_decided_in_this_method": false}, "notes_on_the_results": {"notes": ["The remaining notes are on the crystal's structure and ground state.", "The magnetic order is undecided, since the lowest states are too close to rank with confidence.", "The gap depends on the order: in r²SCAN+U and on the same k-points, another state, with opposed spins and no net moment, has a gap that is 0.16 eV wider."]}, "run_times": {"this_property": ["Our DFT code, r²SCAN+U single point with Bader charges (44 atoms, 96 k-points, spin-polarised): 2.9 min on 16 vCPUs (AMD EPYC)."]}}